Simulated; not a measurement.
{"series": "Knocking atoms off a rearranged form of α-cristobalite SiO₂(101) with NH₂, along the normal", "what_changes": "the kicked atoms", "about": "These values are gathered from the members' own records, and the series may have further members that aren't given here. A pair of members is compared in the methods that have both. The methods disagree on it if two put it in opposite orders, each by more than any stated margin, and it's otherwise too close to tell if one is within that margin. Signs are counted likewise. A percentage is null where the mean size is within the margin. Agreement between methods doesn't show that they're right.", "quantities": [{"quantity": "the least kick that takes it off, in eV", "methods_and_checks": ["Molecular dynamics in r²SCAN in VASP, on few k-points, with each threshold found to within 3%. Where surfaces are compared, each has one site, chosen for its few bonds to the host, and beside a foreign atom if any is. It needn't be the easiest site. A group's atoms all get the same velocity, and the threshold for a recoil of just one of them could be quite different. A sample was searched again in other functionals. Three thresholds in r²SCAN were checked against electron-beam damage. A threshold's largest part is the energy to free an atom, which was checked by 24 elements' cohesive energies, without zero-point or spin–orbit terms. In r²SCAN those are a mean of 0.36 eV (6%) off, and the differences between elements 0.51 eV (25%), of which 94% have the right sign. The three thresholds meet the marks that were set beforehand, and those differences miss theirs, of 20%. Neither check has a surface of this sort, so it's unchecked."], "members": [{"member": "H from atom 53, with 1 bond to N", "r²SCAN": 5.33}, {"member": "NH₂ from atom 51, with 1 bond to Si", "r²SCAN": 6.25}, {"member": "O from atom 48, with 2 bonds to Si", "r²SCAN": 11.7}, {"member": "Si from atom 45, with 4 bonds to O", "note": "It probably has to squeeze past another atom. Its own record lists doubts.", "r²SCAN": 30.8}, {"member": "Si(NH₂) from atom 47, with 3 bonds to O", "note": "A weaker kick tears the group apart, so this doesn't show how strongly its leading atom is held. Its own record lists doubts.", "r²SCAN": 25.1}]}, {"quantity": "the frozen removal energy, in eV", "methods_and_checks": ["In VASP, on few k-points. The energy to take the kicked atoms far away with every atom frozen, theirs and the slab's, as single points on the r²SCAN structure. The slab and the free atoms are each neutral, and each the lowest that a few starting spins led to. The other methods start from r²SCAN's electronic states, and only rVV10 has long-range dispersion. Nothing relaxes, so it's more than a desorption energy. It can't be measured."], "members": [{"member": "H from atom 53, with 1 bond to N", "r²SCAN": 5.1, "r²SCAN+rVV10": 5.12, "PBEsol": 5.43, "RPBE": 5.01, "HSE06": 5.17}, {"member": "NH₂ from atom 51, with 1 bond to Si", "r²SCAN": 5.19, "r²SCAN+rVV10": 5.29, "PBEsol": 5.57, "RPBE": 4.8, "HSE06": 5.24}, {"member": "O from atom 48, with 2 bonds to Si", "r²SCAN": 9.48, "r²SCAN+rVV10": 9.54, "PBEsol": 9.66, "RPBE": 8.74, "HSE06": 9.26}, {"member": "Si from atom 45, with 4 bonds to O", "note": "Its own record lists doubts.", "r²SCAN": 21.18, "r²SCAN+rVV10": 21.33, "PBEsol": 21.49, "RPBE": 19.57, "HSE06": 21.2}, {"member": "Si(NH₂) from atom 47, with 3 bonds to O", "note": "Its own record lists doubts.", "r²SCAN": 15.77, "r²SCAN+rVV10": 16.0, "PBEsol": 15.88, "RPBE": 14.22, "HSE06": 15.67}], "agreement": {"margin": 0.1, "all methods": {"on_each_member's_sign": {"agree": 5, "disagree": 0}, "on_each_pair's_order": {"agree": 9, "disagree": 1}}, "r²SCAN+rVV10 against r²SCAN": {"on_each_member's_sign": {"agree": 5, "disagree": 0}, "on_each_pair's_order": {"agree": 9, "disagree": 0, "too_close_to_tell": 1}, "mean_difference": 0.112, "mean_absolute_difference_as_percent_of_the_mean_size": 1.0, "mean_absolute_difference_in_changes_between_members_as_percent_of_their_mean_size": 1.2}, "PBEsol against r²SCAN": {"on_each_member's_sign": {"agree": 5, "disagree": 0}, "on_each_pair's_order": {"agree": 9, "disagree": 0, "too_close_to_tell": 1}, "mean_difference": 0.262, "mean_absolute_difference_as_percent_of_the_mean_size": 2.3, "mean_absolute_difference_in_changes_between_members_as_percent_of_their_mean_size": 1.6}, "RPBE against r²SCAN": {"on_each_member's_sign": {"agree": 5, "disagree": 0}, "on_each_pair's_order": {"agree": 9, "disagree": 0, "too_close_to_tell": 1}, "mean_difference": -0.876, "mean_absolute_difference_as_percent_of_the_mean_size": 7.7, "mean_absolute_difference_in_changes_between_members_as_percent_of_their_mean_size": 9.8}, "HSE06 against r²SCAN": {"on_each_member's_sign": {"agree": 5, "disagree": 0}, "on_each_pair's_order": {"agree": 9, "disagree": 0, "too_close_to_tell": 1}, "mean_difference": -0.036, "mean_absolute_difference_as_percent_of_the_mean_size": 0.8, "mean_absolute_difference_in_changes_between_members_as_percent_of_their_mean_size": 1.7}}}]}